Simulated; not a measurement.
{"formula": "Mg2InCr3S8", "space_group": "R-3m", "property": "effective masses", "method": {"name": "r²SCAN without spin–orbit coupling or phonons, as the bare bands' conductivity masses, averaged over each edge's carriers at 300 K", "program": "The DFT code and BoltzTraP2 26.3.1", "known_error": "We have no test on magnets, whose masses depend strongly on the functional."}, "notes": ["A carrier's mass is the harmonic mean over directions.", "The distance to the next band is the least at one k-point, among the states within 0.1 eV of the edge.", "Spin–orbit coupling on its heavy atoms can change the masses markedly.", "Spin–orbit coupling splits a degenerate valence top, and can make the holes' density-of-states mass lighter.", "The moments are held in their order, which a real crystal may have lost at 300 K. Another order, even of nearly the same energy, can halve or double a heavy mass.", "The remaining notes are on the crystal's structure and ground state.", "r²SCAN can choose the wrong magnetic order, or give one to a crystal that really has none."], "caution": "The crystal's structure or ground state is in some doubt; see the notes after the results.", "values": {"electron_mass_mₑ": 1.2, "electron_masses_by_direction_mₑ": {"in the ab plane": 0.81, "along c": 30}, "electron_density_of_states_mass_mₑ": 3.8, "effective_density_of_conduction_states_at_300_K_per_cm3": 1.9e+20, "distance_to_the_next_conduction_band_of_its_spin_eV": 0.04, "hole_mass_mₑ": 1.9, "hole_masses_by_direction_mₑ": {"in the ab plane": 1.9, "along c": 1.8}, "hole_density_of_states_mass_mₑ": 3.5, "effective_density_of_valence_states_at_300_K_per_cm3": 1.6e+20, "distance_to_the_next_valence_band_of_its_spin_eV": 0.0}, "structure": {"cell": {"a": 7.269, "c": 18.119}, "sites": [["Mg", "6c", 0, 0, 0.3748], ["In", "3a", 0, 0, 0], ["Cr", "9d", 0.5, 0, 0.5], ["S", "6c", 0, 0, 0.2376], ["S", "18h", 0.1556, 0.8444, 0.0933]], "relaxed_in": "r²SCAN", "starting_structure": "a calculated one from the Materials Project"}, "ground_state": {"method": "r²SCAN", "program": "dft", "energy_above_hull_meV_per_atom": 18, "magnetic_order": "antiferromagnetic"}, "notes_on_the_results": {"notes": ["Two bands of one spin meet at the valence top.", "The magnetic cell is twice as large as the crystal's primitive cell. That folds the bands, so the next band can be the same one, brought from another wavevector.", "The remaining notes are on the crystal's structure and ground state.", "Without a U, the gap in r²SCAN of a compound with moments on an open d shell can be several times too narrow."]}, "run_times": {"this_property": ["r²SCAN single point with band energies, 6 runs (28 atoms, 75 k-points, spin-polarised): from 15 s (bands at 16 k-points) to 3.4 min (bands at 320 k-points) on 16 vCPUs (AMD EPYC), summing to 9.2 min.", "BoltzTraP2, band interpolation and Boltzmann transport (28 atoms, 26 bands, 382 irreducible k-points): 19 s on 4 vCPUs (AMD EPYC).", "Together these used 2.5 vCPU-hours."]}}